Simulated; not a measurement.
{"formula": "KAgZnSe2", "space_group": "Cmme", "property": "Bader charges", "method": {"name": "r²SCAN+rVV10, with Bader's analysis of the density", "program": "our DFT code", "known_error": "In our tests on over 100 crystals, our DFT code's and VASP's mean charges of an element differed by 0.01 e in the median, and by about 0.3 e at most, in perchlorates, where our DFT code's match a calculation with all the electrons."}, "notes": ["A Bader charge is not an oxidation state: in a salt it's usually smaller, and in an alloy it also counts how the atoms share the space.", "Our own script averages the atoms' charges, and gives any maximum of the density on a bond between two like atoms of a non-metal or metalloid to those atoms.", "The remaining notes are on the crystal's structure and ground state.", "r²SCAN+rVV10 puts Cu's and Ag's filled d levels too high, so such a compound's gap is typically 0.6 to 1.1 eV too narrow, and can close."], "values": {"mean_charges_e": {"K": 0.84, "Ag": 0.19, "Zn": 0.79, "Se": -0.91}, "mean_basin_volumes_Å3": {"K": 23.3, "Ag": 23.8, "Zn": 13.8, "Se": 34.7}}, "structure": {"cell": {"a": 5.838, "b": 13.692, "c": 6.526}, "sites": [["K", "4g", 0, 0.25, 0.2593], ["Ag", "4c", 0, 0, 0], ["Zn", "4b", 0.25, 0, 0.5], ["Se", "8m", 0, 0.1122, 0.7017]], "relaxed_in": "r²SCAN+rVV10", "starting_structure": "a calculated one from the Alexandria database"}, "ground_state": {"method": "r²SCAN+rVV10", "program": "our DFT code", "energy_above_hull_meV_per_atom": 43, "magnetic_order": "none"}, "run_times": {"this_property": ["Our DFT code, r²SCAN+rVV10 single point with Bader charges (10 atoms, 160 k-points): 49 s on 4 vCPUs (Intel Xeon)."]}}